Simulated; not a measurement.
{"formula": "Na3Ce2PuTe6", "space_group": "C2/m", "property": "electric field gradients and quadrupole couplings", "method": {"name": "r²SCAN+rVV10", "program": "dft", "known_error": "In our tests on 74 crystals, none a known magnet or with a U, 83 quadrupole couplings lay typically 10% from the measured ones, but small ones can be far off, and in four salts with nearly degenerate d orbitals Fe's Mössbauer splittings were mostly 1.6 to 3 times too large."}, "notes": ["The gradients are for atoms at rest. Vzz is the tensor's principal value of largest size. A coupling is the size of eQVzz/h, for the isotope's tabulated quadrupole moment Q (Stone, IAEA, INDC(NDS)-0833, 2021). A site's number counts its element's sites in the structure's order.", "Spin–orbit coupling is left out, which can move the gradients at and beside Ce, Pu and Te. In our tests it moved some heavy elements' by next to nothing, and Bi's in Bi₂Se₃ by over half.", "The gradients are those of the magnetic state, whose order, uneven filling of the orbitals or slight distortion can give a site a gradient or an asymmetry that the structure's symmetry forbids. Where it makes a site's atoms differ, the largest is given. An NQR line leaves out the hyperfine field of that order, which would split it.", "The remaining notes are on the crystal's structure and ground state.", "r²SCAN leaves the 4f electron of trivalent Ce at the Fermi level, which can make an insulator a metal. A partly filled 4f shell has several states in r²SCAN, and a calculation can end in one that is up to 0.1 eV per atom above the lowest.", "A partly filled 5f shell has several states in r²SCAN, and a calculation can end in one that is up to 0.1 eV per atom above the lowest, with another gap and another ranking of the magnetic orders.", "Spin–orbit coupling, which is left out, splits the 5f bands of plutonium, and may change the band gap markedly.", "Beside the open 4f shell of trivalent Ce, Eu or Yb, the gap in r²SCAN+rVV10 usually opens at the 4f levels, and was 4 to 8 times too narrow in our tests on five oxides.", "r²SCAN+rVV10 can choose the wrong magnetic order, or give one to a crystal that really has none."], "caution": "Some of these results are doubtful; see the notes after them.", "structure": {"cell": {"a": 7.894, "b": 13.661, "c": 7.826, "beta": 109.55}, "sites": [["Na", "2a", 0, 0, 0], ["Na", "4g", 0, 0.3324, 0], ["Ce", "4h", 0, 0.1665, 0.5], ["Pu", "2d", 0, 0.5, 0.5], ["Te", "4i", 0.251, 0, 0.7423], ["Te", "8j", 0.2458, 0.3355, 0.7423]], "relaxed_in": "r²SCAN+rVV10", "starting_structure": "a calculated one from the Alexandria database"}, "values": {"sites": {"Na1": {"Vzz_1e21_V_per_m2": 0.101, "asymmetry": 0.38, "Vzz_axis": "towards a neighbouring Te", "isotope": "23Na", "quadrupole_coupling_size_MHz": 0.254, "highest_NQR_line_MHz": 0.13}, "Na2": {"Vzz_1e21_V_per_m2": -0.041, "asymmetry": 0.55, "Vzz_axis": "towards a neighbouring Te", "isotope": "23Na", "quadrupole_coupling_size_MHz": 0.104, "highest_NQR_line_MHz": 0.055}, "Ce": {"Vzz_1e21_V_per_m2": null}, "Pu": {"Vzz_1e21_V_per_m2": null}, "Te1": {"Vzz_1e21_V_per_m2": 2.18, "asymmetry": 0.07}, "Te2": {"Vzz_1e21_V_per_m2": 1.54, "asymmetry": 0.82}}}, "ground_state": {"method": "r²SCAN+rVV10", "program": "dft", "energy_above_hull_meV_per_atom": 8, "magnetic_order": "ferromagnetic", "kind_of_order_is_decided_in_this_method": false}, "notes_on_the_results": {"notes": ["In 10²¹ V/m², Vzz comes out as +1.33 (asymmetry 0.14) at Ce and +7.43 (asymmetry 0.55) at Pu. That isn't given as a value, since the f shell may be partly filled, and this calculation can't be relied on for which of its orbitals are filled.", "Where the asymmetry is near 1, Vzz's sign and axis say little.", "The remaining notes are on the crystal's structure and ground state.", "The ground state's moments on plutonium are the spins alone, without the orbital moments that spin–orbit coupling brings. The real moments on plutonium, and their order, may be quite different, or they may vanish.", "The magnetic order is undecided, since the runs disagree on how the lowest states rank.", "An earlier run with moments ended about 25 meV per atom below the ground state that is given, in a state of the electrons that the final runs didn't find again. So the crystal's energy is probably too high by about that, and the differences between its magnetic orders are in doubt."]}, "run_times": {"this_property": ["r²SCAN+rVV10 single point with electric field gradients, 3 runs (12 atoms, 96 k-points, spin-polarised): 10 to 14 min each on 16 vCPUs (Intel Xeon), summing to 35 min."]}}